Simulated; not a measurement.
{"formula": "Sr3Pt8In", "space_group": "R3m", "property": "Bader charges", "method": {"name": "r²SCAN, with Bader's analysis of the density", "program": "our DFT code", "known_error": "In our tests on over 100 crystals, our DFT code's and VASP's mean charges of an element differed by 0.01 e in the median, and by about 0.3 e at most, in perchlorates, where our DFT code's match a calculation with all the electrons."}, "notes": ["Sites are numbered by element in the order of the structure's list, and are given only where an element's atoms differ by 0.05 e or more.", "A Bader charge is not an oxidation state: in a salt it's usually smaller, and in an alloy it also counts how the atoms share the space.", "Our own script averages the atoms' charges, and gives any maximum of the density on a bond between two like atoms of a non-metal or metalloid to those atoms.", "Electrons between the atoms, as in an electride, count as an atom's unless the density has a maximum there.", "The values leave out spin–orbit coupling."], "values": {"mean_charges_e": {"Sr": 1.38, "Pt": -0.61, "In": 0.69}, "charges_of_unlike_sites_e": {"Pt1": -0.54, "Pt2": -0.66, "Pt3": -0.59, "Pt4": -0.62}, "mean_basin_volumes_Å3": {"Sr": 16.2, "Pt": 20.6, "In": 19.0}}, "structure": {"cell": {"a": 5.486, "c": 26.803}, "sites": [["Sr", "3a", 0, 0, 0], ["Sr", "3a", 0, 0, 0.1272], ["Sr", "3a", 0, 0, 0.5049], ["Pt", "3a", 0, 0, 0.314], ["Pt", "3a", 0, 0, 0.8145], ["Pt", "9b", 0.1661, 0.8339, 0.899], ["Pt", "9b", 0.1682, 0.8318, 0.3966], ["In", "3a", 0, 0, 0.6284]], "relaxed_in": "r²SCAN", "starting_structure": "a calculated one from the Alexandria database"}, "ground_state": {"method": "r²SCAN", "program": "our DFT code", "energy_above_hull_meV_per_atom": 13, "magnetic_order": "none"}, "run_times": {"this_property": ["Our DFT code, r²SCAN single point with Bader charges (12 atoms, 500 k-points): 55 s on 4 vCPUs (AMD EPYC)."]}}